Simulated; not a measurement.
{"step": "SiIOC(CH3)(CHC(CH3)(O))* → SiOC(CH3)(CHC(CH3)(O))* + I*", "face": "NiSi(010)", "about": "Part of a network of reactions for the thermal atomic layer deposition of NiSi on itself. The slab was cut from the crystal at rev-vdW-DF2's lattice (a = 5.156, b = 3.364, c = 5.600 Å), and is 6.7 Å thick, with its lowest 40% of atoms held and Ni and Si outermost. In rev-vdW-DF2 its surface energy is 16% above that of the lowest face that was tried, (111), at chemical potentials midway between those of the film's equilibria with its two neighbouring solids. In rev-vdW-DF2's tests of this slab with Cl, CO and an adatom, a finer k-mesh than the energies' moved an energy of adsorption by up to 0.01 eV (0.9%), a wider cell (where the site was the same) by 0.05 eV (3.9%), and more held layers by 0.03 eV (2.3%), where the percentages are of those energies' mean size. Large adsorbates in the wide cell also shift the top atoms sideways, by up to 0.5 Å, which those tests don't cover. ", "method": "Plane-wave PAW DFT in our DFT code. rev-vdW-DF2 made the structures and vibrations, from starts that learned potentials proposed, and r²SCAN+rVV10, optB88-vdW and RPBE are single points on those structures. optB88-vdW is close kin to rev-vdW-DF2, so their agreement shows little, and RPBE has no dispersion, so it binds large fragments too weakly. A star marks what is adsorbed. Each fragment is alone in its cell on a clean face, where a film that grows is crowded and rough. Energies are electronic, with no zero-point energy unless they say so. The slab is Ni40Si40, with its lowest 32 atoms held, in a cell of 1.16 nm² by 25 Å, with a dipole correction. Its k-mesh is 2×2 shifted for structures and 3×3 shifted for energies, which are extrapolated from a Gaussian smearing of 0.2 eV. Each energy had a search for lower electronic states. rev-vdW-DF2's also tested for a magnet, and the other methods have spin only where it found one. Wavenumbers are with the slab held still, so by the reduced mass the stretch of a bond to one of its atoms is too low, by up to about half where that atom is much the lighter. Reactants and products are each at their lowest found, and apart, from runs that aren't among those timed here. Atoms count as bonded within 1.22 times the sum of their covalent radii plus 0.1 Å, and hollows of different stacking aren't told apart.", "search": "The learned potential PET-MAD began 18 scans and 40 guesses with the bonds half made, and refined the lowest, which it also tried at 24 other places. Another learned potential climbed from 32 copies of the lowest tops. DFT tried 3 of the lowest paths, and a lower one may exist. Moves between sites and conformers are taken to be faster than the step. One calculator jumped between all these structures, which is the likely cause of any warning on its trajectory's energy.", "known_errors": ["Against 15 barriers of small molecules on Ru, Rh, Ir and NiAl, derived from measurements (three are those of functionals that match molecular beams, one of them RPBE), the mean absolute error was 0.41 eV (46% of the mean size) in rev-vdW-DF2, 0.50 (55%) in r²SCAN+rVV10, 0.35 (39%) in optB88-vdW and 0.16 (18%) in RPBE. On average rev-vdW-DF2 put the 7 from the gas 0.56 eV (77%) too low, the 5 splittings on the surface 0.29 eV (31%) too low and the 3 recombinations 0.28 eV (22%) too high. In rev-vdW-DF2, 29 differences between them of over 0.2 eV (0.87 on average) were 58% off, and 86% had the right sign. So rev-vdW-DF2 missed our pass mark (0.2 eV and 25%, with differences under 50% off and 85% right in sign). RPBE met it. Trends between faces are barely tested. No measured case had a halogen, a precursor or a large ligand, or was on Mo or a silicide.", "A random 162 steps were searched again on PET-MAD alone, about three times as hard and from another seed. In rev-vdW-DF2 its top was over 0.1 eV lower (about 14% of a typical barrier) in 24, and that much higher in 11. Only 10 of the lower ones were converged saddles that lead to the products, and those were at most 0.5 eV lower.", "As a test of the program alone, VASP made r²SCAN+rVV10 single points on the same structures for 1099 steps of smaller fragments without spin. Its barriers differed from our DFT code's by a mean 0.004 eV (0.6% of their mean size), and by at most 0.03."], "outcome": "The top is a saddle that was converged on DFT's forces, with a negative curvature along its mode. DFT relaxations from its two sides gave the structures before and after it. Those could stop at 0.05 eV/Å, so either may be a shelf and no true minimum.", "top_above_the_reactants_eV": {"rev-vdW-DF2": 0.75, "r²SCAN+rVV10": 0.8, "optB88-vdW": 0.7, "RPBE": 0.77, "range": "0.10 eV, 13% of their mean size (0.10 eV without RPBE)"}, "reaction_energy_eV": {"rev-vdW-DF2": 0.06, "r²SCAN+rVV10": 0.08, "optB88-vdW": 0.02, "RPBE": -0.13, "range": "0.21 eV, of values near zero (0.06 eV without RPBE)", "signs": "differ, but only by RPBE's"}, "rates": {"about": "By transition-state theory, at kT/h over the highest in free energy of the top and the two sides, with no tunnelling, diffusion or count of equivalent paths. Where two fragments meet, a constant is per site, and is to be multiplied by both coverages. The adsorbate's atoms vibrate harmonically on a rigid slab, with imaginary modes and those under 50 cm⁻¹ raised to that, which understates the entropy of what is loosely bound.", "°C": [200, 300, 400], "forward": {"rev-vdW-DF2_zero_point_change_to_the_top_eV": -0.02, "rev-vdW-DF2_prefactor_over_the_top_at_300_°C_per_s": "9.4e+12", "log10_rate_constant_per_s": {"rev-vdW-DF2": [5.1, 6.5, 7.5], "r²SCAN+rVV10": [4.6, 6.1, 7.2], "optB88-vdW": [5.7, 7.0, 7.9], "RPBE": [5.0, 6.4, 7.4], "range": [1.1, 0.9, 0.7], "range_without_RPBE": [1.1, 0.9, 0.7]}}, "backward": {"rev-vdW-DF2_zero_point_change_to_the_top_eV": -0.03, "rev-vdW-DF2_prefactor_over_the_top_at_300_°C_per_s": "1.0e+12", "log10_rate_constant_per_s": {"rev-vdW-DF2": [4.9, 6.1, 7.0], "r²SCAN+rVV10": [4.7, 6.0, 6.9], "optB88-vdW": [5.0, 6.2, 7.1], "RPBE": [2.7, 4.4, 5.5], "range": [2.3, 1.8, 1.6], "range_without_RPBE": [0.3, 0.2, 0.2]}}}, "in_rev-vdW-DF2": {"apart": {"SiIOC(CH3)(CHC(CH3)(O))*": "C to 1 Ni and 1 Si; O to 1 Si (×2); C to 1 Ni; C to 1 Si; Si to 2 Ni and 2 Si", "SiOC(CH3)(CHC(CH3)(O))*": "C to 1 Si; O to 1 Si; Si to 2 Ni and 2 Si", "I*": "I to 1 Ni and 2 Si"}, "along_the_path": {"before": {"eV_against_the_top_on_the_structures_mesh": -0.05, "parting_Si15–I16_Å": 2.71, "bonded": "O to 1 Si; C to 1 Si; Si to 1 Ni and 2 Si; I to 1 Si"}, "top": {"eV_against_the_top_on_the_structures_mesh": 0.0, "parting_Si15–I16_Å": 3.33, "bonded": "O to 1 Si; C to 1 Si; Si to 1 Ni and 2 Si; I to 1 Si"}, "after": {"eV_against_the_top_on_the_structures_mesh": -0.22, "parting_Si15–I16_Å": 5.04, "bonded": "O to 1 Si; C to 1 Si; Si to 1 Ni and 3 Si; I to 1 Ni and 1 Si"}}, "at_the_top": {"bonds_to_the_slab_Å": {"O6–Si(s)": [1.69], "C9–Si(s)": [2.05], "Si15–Ni(s)": [2.23], "Si15–Si(s)": [2.38, 2.62], "I16–Si(s)": [2.62]}, "own_bonds_Å": {"C1–C5": 1.49, "C5–O6": 1.37, "C5–C7": 1.35, "C7–C9": 1.49, "C9–C10": 1.53, "C9–O14": 1.46, "O14–Si15": 1.69}, "bader_charge_e": -1.44, "bader_charges_e": {"C1": 0.04, "C5": 0.49, "O6": -1.38, "C7": -0.04, "C9": -0.08, "C10": 0.02, "O14": -1.28, "Si15": 1.05, "I16": -0.4}, "work_function_eV": {"clean": 5.01, "with_it": 4.68}, "d_band_centre_of_the_bonded_atoms_when_clean_eV": -1.77, "largest_move_of_a_slab_atom_Å": 0.17, "wavenumbers_cm-1": "11 30 79 104 108 121 147 161 183 211 230 243 260 270 298 323 360 402 477 507 577 592 751 773 795 898 946 984 1004 1013 1045 1149 1154 1261 1327 1357 1380 1406 1415 1422 1595 2780 2919 2952 2971 3013 3039 3092", "structure_Å": "C1 0.00 0.00 3.25; H2 -0.79 -0.48 3.85; H3 0.80 0.34 3.91; H4 0.41 -0.77 2.58; C5 -0.58 1.14 2.48; O6 -1.62 0.76 1.66; C7 -0.21 2.43 2.65; H8 0.64 2.64 3.30; C9 -0.90 3.61 2.06; C10 -2.40 3.61 2.35; H11 -2.56 3.42 3.42; H12 -2.86 4.58 2.10; H13 -2.96 2.81 1.81; O14 -0.38 4.84 2.66; Si15 -0.22 5.91 1.37; I16 -1.13 8.94 2.43; Si(s) -2.18 1.03 0.09; Si(s) -0.15 3.59 0.16; Si(s) -2.17 6.21 0.03; Ni(s) 1.39 5.31 -0.05; Si(s) -0.15 8.80 0.00"}}, "doubts": ["Some of these results are doubtful; see the notes after them."], "notes_on_the_results": {"doubts": ["On a rigid slab the saddle has no imaginary mode, so its lowest one is left out of the rates."]}, "run_times": ["a search for a fragment's poses with the learned potential PET-MAD (96 atoms): 700 s on 16 vCPUs (AMD EPYC).", "a search for a step's saddles with the learned potential PET-MAD (96 atoms): 1,255 s on 16 vCPUs (Intel Xeon).", "rev-vdW-DF2 search for a saddle and its ends in our DFT code, with the learned potential PET-MAD choosing the steps, 2 runs (96 atoms): 622 to 701 s each on 16 vCPUs (AMD EPYC, Intel Xeon).", "rev-vdW-DF2 relaxation of a slab in our DFT code (80 atoms): 40 s on 16 vCPUs (Intel Xeon).", "rev-vdW-DF2 single point on a slab in our DFT code, with a search for lower electronic states, 3 runs (80 to 96 atoms): 38 to 1,347 s each on 16 vCPUs (Intel Xeon).", "r²SCAN+rVV10 single point on a slab in our DFT code, with a search for lower electronic states, 2 runs (80 to 96 atoms): 223 to 477 s each on 16 vCPUs (Intel Xeon).", "optB88-vdW single point on a slab in our DFT code, with a search for lower electronic states, 2 runs (80 to 96 atoms): 35 to 66 s each on 16 vCPUs (AMD EPYC).", "RPBE single point on a slab in our DFT code, with a search for lower electronic states, 2 runs (80 to 96 atoms): 28 to 76 s each on 16 vCPUs (AMD EPYC, Intel Xeon).", "searches for saddles and their ends with a learned potential, and not DFT (96 atoms): 23 s on one shared H100.", "rev-vdW-DF2 force constants of an adsorbate by finite differences in our DFT code, 3 runs (96 atoms): 548 to 1,405 s each on 16 vCPUs (AMD EPYC, Intel Xeon)."]}